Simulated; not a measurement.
{"formula": "K3HgF7", "space_group": "Cm", "property": "band gap", "method": {"name": "HSE06, without phonons or spin–orbit coupling, but for the values that name the coupling", "program": "dft", "known_error": "We have no test on such magnets, and in our tests on 44 magnetic insulators of 3d metals HSE06 missed the measured gap by 0.7 eV on average."}, "notes": ["The least direct gap is taken within one spin.", "That is with the moments along c, and is only an estimate, since a magnet's band edges may be other states in the two methods.", "Coordinates of k are in the reciprocal axes of the conventional cell.", "The remaining notes are on the crystal's structure and ground state.", "r²SCAN can choose the wrong magnetic order, or give one to a crystal that really has none."], "caution": "The crystal's structure or ground state is in some doubt; see the notes after the results.", "values": {"band_gap_eV": 1.36, "gap_type": "indirect", "valence_top_at": "Γ", "conduction_bottom_at": "zone-boundary point k = (0, 1, 0)", "least_direct_gap_eV": 1.47, "least_direct_gap_at": "Γ", "band_gap_with_spin_orbit_eV": 1.36, "sizes_of_the_largest_moments_within_atomic_spheres_μB": {"Hg": 0.52, "F": 0.34}}, "structure": {"cell": {"a": 7.341, "b": 8.122, "c": 6.753, "beta": 108.38}, "sites": [["K", "2a", 0, 0, 0], ["K", "4b", 0.0182, 0.266, 0.5369], ["Hg", "2a", 0.4912, 0, 0.0466], ["F", "2a", 0.3458, 0, 0.2803], ["F", "2a", 0.635, 0, 0.8182], ["F", "2a", 0.8429, 0, 0.6031], ["F", "4b", 0.1598, 0.3072, 0.2107], ["F", "4b", 0.3159, 0.1781, 0.8569]], "relaxed_in": "r²SCAN", "starting_structure": "a calculated one from the Alexandria database"}, "ground_state": {"method": "r²SCAN", "program": "dft", "energy_above_hull_meV_per_atom": 44, "band_gap_eV": 0.82, "band_gap_with_spin_orbit_eV": 0.82, "magnetic_order": "ferromagnetic", "kind_of_order_is_decided_in_this_method": false}, "notes_on_the_results": {"notes": ["Both edges belong to the minority spin.", "Spin–orbit coupling doesn't change the gap in r²SCAN on this structure, and so is taken not to change HSE06's.", "The remaining notes are on the crystal's structure and ground state.", "The crystal's relaxation moved far from the starting structure.", "The magnetic order is undecided, since the lowest states are too close to rank with confidence."]}, "run_times": {"this_property": ["HSE06 single point with band energies (11 atoms, 45 k-points, bands at 9 k-points, spin-polarised): 63 s on 16 vCPUs (Intel Xeon)."]}}